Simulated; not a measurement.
{"formula": "Ca2CdSb2", "space_group": "Pnma", "property": "orbital make-up of the electronic states", "method": {"name": "r²SCAN+rVV10, with Löwdin's projections of the states", "program": "our DFT code", "known_error": "In our tests on 61 crystals, our DFT code and VASP agreed within 0.05 eV on a centre and 1 point on a share nine times in ten, but another choice of orbitals often changes a share by 10 to 60% of itself, and typically moves a centre by 0.1 eV, or by 0.3 for an early metal's d and 0.7 for a metal's p."}, "notes": ["Our DFT code projects the states on free atoms' orbitals, made orthogonal by Löwdin's method, and our own script averages over energy, so counts and shares are approximate.", "A shell's centre is the mean energy of the middle 80% of its filled states, over all its element's atoms, and its marks are the means around their 10% and 90% points. Its count includes its share of the bonds, so a formally empty shell has one too.", "In our tests against measurement (in arXiv:1505.05245 and arXiv:2007.11150), r²SCAN put the d states of Zn and Cd 1.6 to 3.2 eV too high.", "Energies are from the valence-band top, and states are counted down to −17 eV. A shell may have gaps between its marks, so its centre is a mean and needn't be a level. Weight in a distant band can pull a mark far out, and the centre too.", "The shares of the highest filled and the lowest empty state are means over any states that are degenerate with them. Those within 0.3 eV can differ, since a flatter band nearby can outweigh that state.", "The rest of the states lies in shells that aren't named, such as most elements' outer s, or in no orbital, as between the atoms. Most metals' empty p shells aren't projected on, so their neighbours' counts and shares take in part of that weight.", "The empty d shell of Ca is projected on for the shares, and not for the counts.", "The d shell of Ca is wide enough to take in part of the neighbours' states, so its weight in the filled states can be too high.", "These states are calculated without spin–orbit coupling, which would split Sb 5p.", "The remaining notes are on the crystal's structure and ground state.", "Without spin–orbit coupling, a narrow gap in r²SCAN+rVV10 of a compound of Sb, Te, Hg or Tl can be too wide as well as too narrow.", "With spin–orbit coupling a gap in r²SCAN+rVV10 is usually too narrow, so it needn't be nearer the real one than the gap without."], "caution": "The crystal's structure or ground state is in some doubt; see the notes after the results.", "structure": {"cell": {"a": 7.263, "b": 4.609, "c": 17.493}, "sites": [["Ca", "4c", 0.0365, 0.25, 0.2273], ["Ca", "4c", 0.2242, 0.25, 0.4466], ["Cd", "4c", 0.1359, 0.25, 0.6513], ["Sb", "4c", 0.2455, 0.25, 0.071], ["Sb", "4c", 0.2436, 0.25, 0.8166]], "relaxed_in": "r²SCAN+rVV10", "starting_structure": "a measured one from the Crystallography Open Database"}, "values": {"filled_shells": {"Cd 4d": {"electrons_per_atom": 10.0, "centre_eV": -9.3, "lower_mark_eV": -10.0, "upper_mark_eV": -8.6}, "Sb 5s": {"electrons_per_atom": 1.8, "centre_eV": -9.23, "lower_mark_eV": -10.1, "upper_mark_eV": -6.6}, "Sb 5p": {"electrons_per_atom": 4.8, "centre_eV": -2.17, "lower_mark_eV": -4.1, "upper_mark_eV": -1.0}}, "shares_within_0.3_eV_of_the_valence_band_top_percent": {"Sb 5p": 84, "Ca 3d": 12, "Cd 4d": 1, "the rest": 3}, "shares_within_0.3_eV_of_the_conduction_band_bottom_percent": {"Ca 3d": 67, "Sb 5p": 8, "Sb 5s": 1, "the rest": 24}, "shares_of_the_highest_filled_state_percent": {"Sb 5p": 88, "Ca 3d": 8, "Cd 4d": 1, "the rest": 3}, "shares_of_the_lowest_empty_state_percent": {"Ca 3d": 67, "Sb 5p": 6, "Sb 5s": 2, "Cd 4d": 1, "the rest": 25}}, "ground_state": {"method": "r²SCAN+rVV10", "program": "our DFT code", "energy_above_hull_meV_per_atom": 0, "magnetic_order": "none"}, "notes_on_the_results": {"notes": ["The remaining notes are on the crystal's structure and ground state.", "The ground state's band edges weren't searched for again with spin–orbit coupling, so its gap with that may be too wide."]}, "run_times": {"this_property": ["Our DFT code, r²SCAN+rVV10 single point with density of states, 2 runs (20 atoms, 84 k-points, 384-point k-mesh for the density of states): 93 to 98 s each on 16 vCPUs (AMD EPYC).", "Of these, the runs added for the analysis of the shells (methods run: r²SCAN+rVV10) used 25 vCPU-minutes.", "Of these, the runs added for the analysis of the band edges (methods run: r²SCAN+rVV10) used 26 vCPU-minutes.", "A calculation may also rest on runs that weren't added for it."]}}